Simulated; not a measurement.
{"property": "capture of carriers at a defect's level", "host": "α-Al₂O₃", "formula": "Al2O3", "space_group": "R-3c", "defect": "C on a site of O next to a vacancy of O", "symbol": "C_O–v_O", "level": "(+2/+1)", "method": "Every value is calculated by DFT, and not measured, in our plane-wave PAW DFT code. Each is under its method's name: the screened hybrid HSE06; DD-r²SCAN, which is r²SCAN with a share of 1/ε∞ = 0.322 of unscreened exact exchange; the middle-range hybrid HISS; or plain r²SCAN, whose gap is too narrow. The cell has 190 sites, on r²SCAN's lattice, with one mean-value k-point and smooth cutoffs centred on 510 eV (HSE06 and HISS) and 540 eV (DD-r²SCAN and r²SCAN). Each charge's start came from a search of many sites, shapes and spins in r²SCAN and HSE06, on an earlier build. HSE06 relaxed those starts. To find two states that a downhill path joins, one charge's structure is then given the other charge and relaxed. Each method relaxed both states at those spins, and followed each along the line through the minima, with closed shells kept unpolarised. Lower electronic states were searched for at both minima's structures, and not at the other points. The points take a looser SCF tolerance than the default, which moved a test's energy by under 0.2 meV. Where the carrier leaves its orbital on the defect, the difference of the two curves is extended as a straight line. Levels have Kumagai and Oba's correction (Phys. Rev. B 89, 195205), and count from that method's own band edges. The ions beyond the cell are added, as a second vibration that a point charge displaces, to the relaxation energies, Huang–Rhys factors, light, barriers and cross-sections. Cross-sections follow Alkauskas, Yan and Van de Walle (Phys. Rev. B 90, 075202), on each method's anharmonic curves. All take HSE06's electron–phonon coupling with the bands within 26 meV of the edge, uncorrected for the cell's charge, and a point charge's Sommerfeld factor at HSE06's harmonic mean mass. That analysis is by our own code. There is no spin–orbit coupling, dispersion term, vibrational entropy or narrowing of the gap by vibrations.", "lab_check": {"result": "This kind missed most of the marks that were set before it was compared with measurements. Only its levels passed. The figures are HSE06's, mostly for Si, Ge and GaN, and no gate oxide or silicon nitride was checked.", "levels": "Passed in HSE06 and DD-r²SCAN, and missed in the other two. 55 of 57 were found, and missed by 0.13 eV on average (10% of the gap), and by up to 0.67. DD-r²SCAN's missed by 0.13, HISS's by 0.18 and r²SCAN's by 0.28. Differences within a host missed by 0.14 eV, which is 90% of their mean size, though those over 0.2 eV had the right sign in 93% of pairs. The only three in oxides (Ga₂O₃ and ZnO) were all about 0.4 eV too shallow (34 to 71% of their depth). HSE06's gaps of GaN and AlN are 8% too narrow, and the other hybrids' 5 to 16% too wide. Oxides' gaps may be further off.", "relaxation_energies": "Missed. 20 were too large by 0.17 eV on average (53% of the measured mean), as an offset and not a factor, and the other hybrids' were larger still. In GaN about 0.07 eV of that comes from how the measured ones are defined. Changes within a host were good to 28%, and those over 0.1 eV had the right sign in 96% of pairs. Ten phonon energies were 37% too low, largely as they leave out the ions beyond the cell.", "light": "Missed. All 16 energies were too low, by 0.45 eV on average (17%; DD-r²SCAN's missed by 12% and HISS's by 11%) and by up to 1.3 in ZnO, though changes over 0.2 eV within a host all had the right sign. Ten widths in GaN were within 11% on average, but their order was unreliable.", "cross_sections": "Missed badly. 30 of 44 got a value. The 16 that release under three times their relaxation energy were off by a median factor of 10, and by up to 10⁵. The other 14 were off by a median factor of about 6,000, and by up to 10¹⁰ or more, nearly all too low, as were all 7 at attractive centres.", "barriers": "Missed. The cross-sections' own had a value for only 11, which missed by 0.02 eV on average, or as much as their size. Of the 16 classical barriers on the curves, 8 were under 0.1 eV, and the rest were 0.12 to 2.3 eV. So a high barrier or a small cross-section here doesn't show that the real capture is slow."}, "known_error": "A random sample, of 69 levels of 25 defects, was repeated in HSE06 in a cell about twice as large, at one k-point. In gaps over 2 eV the levels moved by 0.3% of the gap on average, the relaxation energies by 1.5% of their mean and the barriers by 5% of theirs. In narrower gaps those were 1.3%, 7% and 27%, the last mostly in a few cases. Cross-sections typically moved under twofold, but at worst by over 10⁵ (in Ge). By the later, fuller set of those repeats, about one in nine distances between the minima, and one in seven Huang–Rhys factors, moved by 10% or more. Searching 26 crossings in all coordinates changed their barriers by about 20% of their mean, and lowered 5 by over 0.1 eV. In a small cell, VASP's HSE06 repeated 172 sums of the two relaxation energies to 0.3% of their mean in the wider gaps, and to 0.5% in the narrower. In one more it ended in another electronic state, and was 55% higher. A barrier that rests on an extended curve is rough. Searching 61 defects again, with three times the random moves, found a lower state at 7 of their 183 stable charges (4%).", "definitions": "Q is the mass-weighted distance along the straight line from the higher charge's minimum (x = 0) to the lower's (x = 1). A charge's relaxation energy is its energy at the other's structure above its own minimum. Its phonon energy is from the cell's curvature along Q about that minimum, and its Huang–Rhys factor counts the phonons in its relaxation. A barrier on the curves is the least classical energy at which the two states meet, with the carrier at its band's edge. Tunnelling or a crossing off the line can make a real activation energy far lower, and a repulsive centre's field adds to it. Marcus's is (released − λ)²/4λ, for the mean relaxation energy λ, where the two are within twofold. A capture is inverted if it releases more than the final charge's relaxation energy. Light's energies are vertical ones, between the level and that band's edge. They're given where they lie in the gap and both charges keep the carrier on the defect, and don't show that it glows. A width is at half height, for a Gaussian. It takes one vibration along the line for all those in the cell, and so is narrower than they would give wherever soft and stiff ones both take part. A cross-section is for direct capture by many phonons alone, into one final structure, and is the coefficient over √(3kT/m), with the density-of-states mass. It leaves out capture through excited or hydrogen-like states, other vibrations, Auger capture and light, so a real one can be far larger. The carrier is taken to be in its band, though many oxides trap holes by themselves. A host's atom between the sites, with an empty site beside it, has sometimes just swung aside by about 1 Å, with its bonds whole. A small v is a vacancy.", "notes_with_values_in_HSE06_unless_they_name_another_method": ["Some of these results are doubtful; see the notes after them."], "band_gap_eV": {"HSE06": 8.11, "DD-r²SCAN": 10.15, "HISS": 9.45, "r²SCAN": 7.15}, "level_above_valence_band_eV": {"HSE06": 2.62, "DD-r²SCAN": 3.48, "HISS": 3.17, "r²SCAN": 1.69}, "distance_between_the_minima_u½Å": {"HSE06": 4.38, "DD-r²SCAN": 4.24, "HISS": 4.34, "r²SCAN": 3.82}, "longest_move_of_an_atom_Å": {"HSE06": 0.74, "DD-r²SCAN": 0.71, "HISS": 0.73, "r²SCAN": 0.63}, "part_of_each_relaxation_energy_from_ions_beyond_the_cell_eV": 0.39, "states": [{"charge": 2, "net_spin_μB": 0, "structure_in_HSE06": "One C lies 0.88 Å from a 4-fold site of O, with 1 O at 1.70 Å and 3 Al at 1.83 to 2.20 Å. A 4-fold site of O is empty, 2.02 Å from the C.", "relaxation_energy_eV": {"HSE06": 1.41, "DD-r²SCAN": 1.42, "HISS": 1.46, "r²SCAN": 1.22}, "phonon_energy_meV": {"HSE06": 40, "DD-r²SCAN": 37, "HISS": 41, "r²SCAN": 30}, "Huang_Rhys_factor": {"HSE06": 29.0, "DD-r²SCAN": 31.0, "HISS": 30.0, "r²SCAN": 31.0}}, {"charge": 1, "net_spin_μB": 1, "structure_in_HSE06": "One C lies on a 4-fold site of O, with 4 Al at 1.87 to 2.09 Å. A 4-fold site of O is empty, 2.44 Å from the C.", "relaxation_energy_eV": {"HSE06": 3.35, "DD-r²SCAN": 3.66, "HISS": 3.64, "r²SCAN": 3.19}, "phonon_energy_meV": {"HSE06": 50, "DD-r²SCAN": 51, "HISS": 51, "r²SCAN": 49}, "Huang_Rhys_factor": {"HSE06": 63.0, "DD-r²SCAN": 68.0, "HISS": 67.0, "r²SCAN": 60.0}}], "electron_capture": {"reaction": "C_O–v_O(+2) + e⁻ → C_O–v_O(+1)", "centre": "attractive", "energy_released_eV": {"HSE06": 5.49, "DD-r²SCAN": 6.67, "HISS": 6.28, "r²SCAN": 5.46}, "barrier_rests_on_an_extended_curve_in": "HSE06, DD-r²SCAN, HISS and r²SCAN", "barrier_on_the_curves_eV": {"HSE06": "0.2 to 0.4, by where the extension begins", "DD-r²SCAN": "0.5 to 0.8, by where the extension begins", "HISS": "0.4 to 0.7, by where the extension begins"}, "emitted_light_eV": {"HSE06": 2.14, "DD-r²SCAN": 3.01, "HISS": 2.64, "r²SCAN": 2.27}, "absorbed_light_that_frees_the_carrier_eV": {"HSE06": 6.9, "DD-r²SCAN": 8.09, "HISS": 7.74, "r²SCAN": 6.67}, "doubts_on_the_cross_section": "An attractive centre often captures much faster through its hydrogen-like states.", "direct_multiphonon_cross_section_at_300_K_cm²": {"r²SCAN": 1.4e-17}, "in_HSE06": {"coupling_eV_per_u½Å": 0.022, "coupling_taken_at": "C_O–v_O(+1)", "Sommerfeld_factor_at_300_K": 20.0}}, "hole_capture": {"reaction": "C_O–v_O(+1) + h⁺ → C_O–v_O(+2)", "centre": "repulsive", "energy_released_eV": {"HSE06": 2.62, "DD-r²SCAN": 3.48, "HISS": 3.17, "r²SCAN": 1.69}, "barrier_on_the_curves_eV": {"DD-r²SCAN": "not found, as the level stops moving", "HISS": "not found, as the level stops moving"}, "emitted_light_eV": {"HSE06": 1.21, "DD-r²SCAN": 2.06, "HISS": 1.71, "r²SCAN": 0.48}, "its_width_at_0_K_eV": {"HSE06": 0.54, "DD-r²SCAN": 0.56, "HISS": 0.55}, "absorbed_light_that_frees_the_carrier_eV": {"HSE06": 5.98, "DD-r²SCAN": 7.14, "HISS": 6.81, "r²SCAN": 4.88}, "doubts_on_the_cross_section": "In HSE06 and r²SCAN the curves cross close to the minimum at which the coupling was taken, where a coupling that is linear in the move vanishes, so the cross-section may be off tenfold or more, mostly by being too small.", "direct_multiphonon_cross_section_at_300_K_cm²": {"HSE06": 8.3e-24, "r²SCAN": 5.2e-21}, "in_HSE06": {"coupling_eV_per_u½Å": 0.0096, "coupling_taken_at": "C_O–v_O(+1)", "Sommerfeld_factor_at_300_K": 0.0013, "coefficient_at_300_K_cm³_per_s": 6.7e-17, "cross_section_cm²": {"150 K": "under 1e-24", "450 K": 4.1e-23}, "its_activation_energy_near_300_K_eV": 0.1}}, "agreement_between_methods": {"the_level_lies": {"in the gap's lower half": "HSE06, DD-r²SCAN, HISS and r²SCAN"}, "the_electron's_capture_is": {"inverted": "HSE06, DD-r²SCAN, HISS and r²SCAN"}, "the_hole's_capture_is": {"inverted": "HSE06, DD-r²SCAN, HISS and r²SCAN"}, "range_of_λ_among_the_hybrids_as_percent_of_its_mean": 7}, "atoms_in_HSE06": {"orbital_that_takes_the_carrier": "By Löwdin's projections at x = 0.43 and one k-point, which can make like atoms differ, it has 61% on C1 (mostly p), 14% on O1 (mostly p) and 7% on Al6 (mostly p), and 1% on the half of the atoms that is furthest from the defect.", "bonds_and_near_distances_that_change_most_Å_from_+2_to_+1": ["O1–C1 1.702 → 2.691", "Al6–C1 2.925 → 2.087", "Al1–O1 2.309 → 2.034", "Al3–Al2 3.696 → 3.934", "Al5–C1 2.205 → 1.987", "Al1–Al2 3.404 → 3.195", "O1–Al3 2.078 → 1.926", "Al1–Al3 2.988 → 2.848", "Al1–O2 1.738 → 1.866"], "shortest_distances_between_a_vacancy's_neighbours_Å": ["Al–Al 2.99 → 2.85 (2.65 in the perfect crystal)", "Al–Al 3.06 → 3.13 (2.79 in the perfect crystal)", "Al–Al 3.40 → 3.19 (2.79 in the perfect crystal)", "Al–Al 3.63 → 3.68 (3.22 in the perfect crystal)", "Al–Al 3.70 → 3.93 (3.50 in the perfect crystal)", "Al–Al 3.96 → 3.91 (3.50 in the perfect crystal)"], "columns": "atom | place at x = 0, in Å from the defect's middle | move to x = 1, in Å | moments at x = 0 and 1, in μB | Bader charges likewise", "nearest_atoms": ["C1 | -0.75 -0.06 0.68 | 0.12 0.33 0.66 | 0.00 0.60 | -1.74 -2.30", "O1 | -1.47 -0.99 -0.55 | 0.05 -0.26 -0.19 | 0.00 0.02 | -1.46 -1.73", "Al1 | 0.20 -1.60 0.92 | -0.23 0.21 -0.18 | 0.00 0.04 | 2.52 2.52", "Al2 | -0.12 1.70 0.17 | 0.08 0.07 0.13 | 0.00 0.04 | 2.51 2.51", "Al3 | -0.04 -1.26 -2.04 | -0.02 -0.07 -0.07 | 0.00 0.00 | 2.57 2.57", "Al4 | 2.62 0.18 -1.65 | 0.01 0.01 -0.01 | 0.00 0.00 | 2.56 2.56", "Al5 | -2.32 0.14 2.21 | -0.02 0.01 0.12 | 0.00 0.06 | 2.54 2.55", "O2 | 1.81 -1.36 1.53 | -0.12 0.03 -0.07 | 0.00 0.02 | -1.74 -1.73", "Al6 | 0.09 1.64 2.91 | -0.10 -0.07 -0.06 | 0.00 0.06 | 2.58 2.56"]}, "curves_in_HSE06": {"columns": "x | Q in u½Å | the cell's energy in eV above its own minimum, of C_O–v_O(+2) | of C_O–v_O(+1). Brackets mark a point that the curve leaves out, as one charge's electrons are changing their state there or before it, and a dash one that wasn't obtained.", "points": ["-0.53 | -2.32 | 2.682 | (6.374)", "-0.43 | -1.90 | 1.464 | (5.005)", "-0.32 | -1.39 | 0.627 | (4.003)", "-0.25 | -1.10 | 0.343 | (3.629)", "0.00 | 0.00 | 0.000 | (2.957)", "0.14 | 0.63 | 0.052 | (2.708)", "0.29 | 1.25 | 0.161 | 2.066", "0.43 | 1.88 | 0.289 | 1.382", "0.57 | 2.50 | 0.422 | 0.819", "0.71 | 3.13 | 0.571 | 0.388", "0.86 | 3.76 | 0.756 | 0.105", "1.00 | 4.38 | 1.014 | 0.000", "1.17 | 5.12 | 1.494 | 0.179", "1.30 | 5.71 | 2.110 | 0.639", "1.43 | 6.26 | 3.016 | 1.446", "1.55 | 6.79 | 4.294 | 2.655"]}, "host_crystal": {"primitive_cell_Å": ["-4.7596 0.0000 0.0000", "2.3798 -4.1219 0.0000", "-2.3798 1.3740 4.3321"], "supercell_matrix": [[-2, -3, -1], [0, 2, -1], [3, 0, -1]], "nearest_image_Å": 12.7, "means_over_directions_in_r²SCAN": {"optical_permittivity": 3.1, "static_permittivity": 10.1, "mean_longitudinal_optical_phonon_meV": 108}, "masses_of_one_band_and_valley_in_HSE06": {"electron": {"density_of_states": 0.38, "harmonic_mean": 0.38}, "hole": {"density_of_states": 2.1, "harmonic_mean": 0.9}}}, "notes_on_the_results": {"notes_with_values_in_HSE06_unless_they_name_another_method": ["This C_O–v_O(+2) lies 0.22 eV above the lowest that was found at that charge, and so is metastable. The level between the two charges' lowest states is at 2.84 eV from the valence band's edge.", "At the other charge's structure C_O–v_O(+2) has a lower electronic state than the one whose values are given: by 0.07 eV in HSE06 (net spin 0 μB), 0.20 eV in DD-r²SCAN (net spin 0 μB), 0.11 eV in HISS (net spin 0 μB) and 0.13 eV in r²SCAN (net spin 0 μB).", "In HSE06, DD-r²SCAN, HISS and r²SCAN the carrier changes its orbital on the defect between the minima. The curves keep to one orbital, so barriers beyond that change are less sure.", "In HSE06, DD-r²SCAN, HISS and r²SCAN an atom moves by over 0.6 Å, so one straight vibration describes the change only roughly.", "In DD-r²SCAN and HISS the level stops moving along the line before it reaches the valence band. An excited state, which an extended curve may follow, or other motions could still take it there, so this doesn't show that holes are captured slowly."]}, "run_times": ["HSE06 relaxation and search for lower electronic states in our DFT code, 4 runs (189 atoms): 20 to 32 s each on one H100.", "HSE06 in our DFT code: both charges' relaxations, the points of both curves, and the searches for lower electronic states (189 atoms): 205 s on one H100.", "HSE06 relaxation of the perfect supercell, and band edges in the primitive cell, in our DFT code (190 atoms): 22 s on one H200.", "HSE06 electron–phonon couplings with the band edges in our DFT code (189 atoms): 112 s on one H100.", "DD-r²SCAN in our DFT code: both charges' relaxations, the points of both curves, and the searches for lower electronic states (189 atoms): 325 s on one H100.", "DD-r²SCAN relaxation of the perfect supercell, and band edges in the primitive cell, in our DFT code (190 atoms): 14 s on one H200.", "HISS in our DFT code: both charges' relaxations, the points of both curves, and the searches for lower electronic states (189 atoms): 250 s on one H100.", "HISS relaxation of the perfect supercell, and band edges in the primitive cell, in our DFT code (190 atoms): 28 s on one H200.", "r²SCAN in our DFT code: both charges' relaxations, the points of both curves, and the searches for lower electronic states (189 atoms): 797 s on 32 vCPUs (AMD EPYC 9755).", "r²SCAN relaxation of the perfect supercell, and band edges in the primitive cell, in our DFT code (190 atoms): 12 s on 32 vCPUs (AMD EPYC)."]}